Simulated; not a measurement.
{"formula": "Sr2ZnSbO6", "space_group": "I4/m", "property": "optical response and colour of a metal", "method": {"name": "r²SCAN", "program": "dft", "known_error": "In our tests on 21 metals, its reflectance near 633 nm missed the measured one by 4 percentage points in the median, but by 19 to 28 in copper, TiN and AuAl₂, and in an earlier test by 38 in VN."}, "notes": ["The spectrum is that of independent particles, without local fields or spin–orbit coupling. The free electrons' damping isn't calculated, but taken as 0.1 eV. The transitions between bands are smeared by 0.1 eV, and their lifetimes, which would smooth peaks and dips, are left out.", "A reflectance is a flat surface's at normal incidence, and the colour is that of its mirror reflection in daylight. They and ε are means over polarisations. The film is free-standing and has that mean ε, and the sunlight is AM1.5G. The sphere is far smaller than the wavelength, and a value for a range is a mean over photon energy. The dip is the lowest clear local minimum from 390 to 750 nm, and its place is only rough.", "These are the figures of the magnetic order that is given, and can change much with that order. The plasma energy and colour can be far off if the moments are false.", "The lowest plasmon is taken as the first energy at which ε₁ rises through zero with an ε₂ under 2, or under 5 if that zero is sharp. The strongest peak of energy loss can lie far higher.", "The remaining notes are on the crystal's structure and ground state.", "r²SCAN can give a metal moments that are too large, or that the real one lacks, and can choose the wrong order."], "caution": "The crystal's structure or ground state is in some doubt; see the notes after the results.", "structure": {"cell": {"a": 5.611, "c": 8.061}, "sites": [["Sr", "4d", 0, 0.5, 0.25], ["Zn", "2a", 0, 0, 0], ["Sb", "2b", 0, 0, 0.5], ["O", "4e", 0, 0, 0.2552], ["O", "8h", 0.2164, 0.2925, 0]], "relaxed_in": "r²SCAN", "starting_structure": "a calculated one from the Open Quantum Materials Database"}, "values": {"unscreened_plasma_energy_of_free_electrons_eV": 2.16, "polarisation_of_plasmon_and_onset": "none, as they are those of the mean ε", "lowest_plasmon_eV": 1.7, "interband_onset_eV": null, "width_of_clear_window_above_plasmon_eV": 0.0, "reflectance_percent": {"450 nm": 4, "550 nm": 2, "633 nm": 2, "650 nm": 4}, "permittivity_at_633_nm": {"ε1": 0.91, "ε2": 0.57}, "dip_in_reflectance": {"wavelength_nm": 540, "reflectance_percent": 2}, "interband_ε2": {"0.5 eV": 7.5, "0.75 eV": 6.6, "1 eV": 3.4, "1.25 eV": 2.2, "1.5 eV": 1.6, "2 eV": 0.5, "3 eV": 0.04, "5 eV": 0.97}, "colour_CIELAB": {"L*": 17, "a*": 8, "b*": -15, "C*": 17}, "sunlight_absorbed_by_an_opaque_piece_percent": 74, "daylight_through_a_10_nm_film_percent": 95, "width_of_hyperbolic_range_eV": 0.0, "absorption_of_a_small_sphere_in_water_um2_per_um3": {"400 to 700 nm": 3.6, "700 to 1350 nm": 27}, "mean_interband_ε2_from_800_to_2500_nm": 4.0}, "ground_state": {"method": "r²SCAN", "program": "dft", "energy_above_hull_meV_per_atom": 67, "magnetic_order": "ferromagnetic"}, "notes_on_the_results": {"notes": ["The free electrons' plasma energy is 2.16 eV (2.1 across c and 2.2 along c). With the transitions between bands, the lowest plasmon lies at 1.70 eV, where the mean ε₁ rises through zero and ε₂, with the free electrons' part, is 1.3. By axis, the lowest plasmons are: 1.70 eV across c and 1.72 eV along c.", "Up to 8 eV, the mean ε₂ of the transitions between bands has a local peak of 1.7 at 6.1 eV. It is already over 1 at 0.3 eV, the lowest energy that is looked at, so no onset is given. But it falls under 1 higher up. Counting only energies below 5 eV, it stays there longest from 1.77 eV, and that stretch ends at 5.07 eV. It is over 1 at the plasmon, so no clear window, in which it would stay under 1, opens there.", "Between 0.5 and 5 eV, a small sphere of it in water absorbs with its most prominent peak at 1.19 eV, where its cross-section for each volume is 43 μm² per μm³ and ε is −2.9 + 1.9i for the polarisation that absorbs most. The sphere's plasmon needs ε₁ near −3.5 and a small ε₂.", "The remaining notes are on the crystal's structure and ground state.", "The crystal's carriers and moments are those of holes in its anions' p bands. A functional without exact exchange spreads such holes too far, and so can a hybrid on the same symmetric structure. A real crystal would probably trap them, on single anions or in bonds between two, and not be a magnetic metal."]}, "run_times": {"this_property": ["r²SCAN single point with independent-particle optics (10 atoms, 9×9×9 k-mesh, 93 bands, k·p interpolation between the k-points, spin-polarised): 78 s on 16 vCPUs (Intel Xeon)."]}}